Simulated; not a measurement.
{"formula": "Y0.75Pr0.25VO3", "space_group": "Pnma", "property": "random alloy", "of": {"alloy": "Y1-xPrxVO3", "x": 0.25}, "method": {"name": "r²SCAN+U (U = 1 eV on V) on a special quasirandom cell of 80 atoms, at 0 K and without the entropy of mixing; the gap is HSE06's without spin–orbit coupling, from that cell's highest filled level to its lowest empty one", "program": "Our DFT code, and icet 4.0 for the arrangement", "known_error": "In our tests on seven magnetic oxides of Ti or V, HSE06's gap was 0.9 to 2.2 eV wider than the measured one."}, "notes": ["The gap is that of one small arrangement, whose outermost levels may lie on a few atoms, so it can differ in a larger cell.", "In our tests two codes' mixing energies differed by up to 1.3 meV per atom, which here would be 0.03 eV in the interaction parameter.", "Holding 4f in the core leaves false steps in volume: in our tests on insulators it was about 2% too large with Pr or Nd and 1 to 2% too small with Dy to Tm, against about 0.5% too large with La, Y or Lu. So the end members' difference in size, and the mixing energy that comes from it, can be far off where that difference is small.", "All these orders and moments are of the electrons outside the 4f shells of Pr, which are held in the core. Real 4f moments add to or oppose them, and can outweigh them.", "r²SCAN+U can choose the wrong magnetic order for an end member, or give one to a crystal that really has none.", "The cell holds only 4 Pr atoms, so it is a rough stand-in for a random alloy.", "The distances are means over each shared site's 8 nearest atoms.", "Pr is calculated as trivalent, with its 4f electrons held in the core, so their moment and levels are left out. Its PAW file is pslibrary's, regenerated with an added f projector that was set by agreement with VASP."], "structure": {"cell": {"a": 5.691, "b": 7.594, "c": 5.329}, "sites": [[{"Y": 0.75, "Pr": 0.25}, "4c", 0.0669, 0.25, 0.4822], ["V", "4a", 0, 0, 0], ["O", "4c", 0.4612, 0.25, 0.6065], ["O", "8d", 0.1926, 0.5539, 0.6989]], "relaxed_in": "r²SCAN+U", "starting_structure": "one between the relaxed YVO3 and PrVO3, both begun in the structure of YVO3, which is a measured one from the Crystallography Open Database"}, "values": {"band_gap_eV": 2.38, "mixing_energy_meV_per_atom": 9.8, "interaction_parameter_eV_per_shared_site": 0.262, "formation_energy_eV_per_atom": -3.254, "net_spin_moment_without_4f_moments_μB_per_atom": 0.4, "mean_sizes_of_spin_moments_in_atomic_spheres_without_4f_moments_μB": {"V": 1.52}, "density_g_per_cm3": 5.79, "volume_Å3_per_atom": 11.51, "volume_above_vegards_law_percent": 0.3, "mean_nearest_neighbour_distances_Å": {"Y–O": 2.44, "Pr–O": 2.51}}, "ground_state": {"method": "r²SCAN+U", "program": "our DFT code", "energy_above_hull_meV_per_atom": 10}, "notes_on_the_results": {"notes": ["The cell's spins were started in the ferromagnetic order that was found for YVO3, with its ions' orbitals filled as in the end members. Another cell, which was started in PrVO3's order, gave a mixing energy of 10.3 meV per atom, at x = 0.25. No other start was tried, so a lower state may exist, and a real alloy's spins may be disordered. The mixing energy is taken from each end member's own lowest state, which for PrVO3 is antiferromagnetic.", "The structure is the supercell's average, in YVO3's symmetry, and the atoms lie up to 0.13 Å from its sites. A learned potential took the relaxation's first steps, and DFT finished it.", "The formation energy is relative to hcp Y (ferromagnetic in r²SCAN, unlike the real metal; the moments lower that metal by about 40 meV per Y atom), double hcp Pr, V's fitted energy and O₂'s fitted energy.", "Holding 4f in the core leaves false steps in formation energy from one lanthanide to the next. In our tests against measurement, and relative to La₂O₃, the sesquioxides in plain r²SCAN are bound too weakly by 0.4 eV for each Pr, 0.25 for Nd and 0.1 for Sm, and too strongly by up to 0.1 for Tb to Er and 0.2 for Tm. Gd's and Lu's, with 4f in the valence, are 0.15 and 0.2 too weak on that scale. The steps are smaller in alloys. A frozen 4f shell overstates the lanthanides' contraction. In our r²SCAN tests against measured cells, insulators' volumes were typically 2% too large with Pr or Nd and 1 to 2% too small with Dy to Tm, against 0.5% too large with Y, La or Lu. Pr's filled 4f level can really lie above the anions' bands, and narrow the gap greatly. Pr₂O₃'s measured optical gap is 3.9 eV (quoted by Boust et al., arXiv:2110.00400), while in our test HSE06 gave 5.3 with Pr's 4f shell frozen."]}, "run_times": {"this_property": ["Our DFT code, r²SCAN+U single point, 12 runs (20 atoms): from 7 s (90 k-points, light settings) to 74 s (192 k-points, spin-polarised) on 4 vCPUs, summing to 6.8 min.", "Our DFT code, r²SCAN+U single point, 21 runs (spin-polarised): from 14 s (20 atoms, 90 k-points, light settings) to 2.0 min (40 atoms, 48 k-points, light settings) on 16 vCPUs, summing to 20 min.", "Our DFT code, r²SCAN+U search for the lowest filling of the orbitals, 7 runs (spin-polarised, light settings): from 35 s to 21 min (both of those: 20 atoms, 18 k-points) on 4 vCPUs (Intel Xeon), summing to 38 min.", "Our DFT code, r²SCAN+U relaxation, 2 runs (20 atoms, spin-polarised): 73 s (90 k-points, 4 steps) and 84 s (36 k-points, 8 steps) on 4 vCPUs.", "Our DFT code, r²SCAN+U relaxation (40 atoms, 24 k-points, spin-polarised, 5 steps): 6 s on one H100 GPU.", "Our DFT code, r²SCAN+U single point with band energies (20 atoms, 200 k-points, bands at 118 k-points, spin-polarised): 41 s on 16 vCPUs (AMD EPYC).", "Our DFT code, r²SCAN+U single point with band energies (20 atoms, 200 k-points, bands at 24 k-points, spin-polarised): 64 s on 4 vCPUs (Intel Xeon Platinum 8375C).", "The learned potential PET-OMat, first guess at the structure, which DFT may not use (20 atoms): 9 s on 4 vCPUs (AMD EPYC).", "Our DFT code, r²SCAN+U single point, 22 runs: from 17 s (20 atoms, 36 k-points, light settings) to 78 s (40 atoms, 12 k-points, spin-polarised, light settings) on 4 vCPUs (Intel Xeon), summing to 16 min.", "Our DFT code, r²SCAN+U single point, 42 runs (spin-polarised): from 13 s (20 atoms, 96 k-points, light settings) to 32 min (80 atoms, 48 k-points) on 16 vCPUs (Intel Xeon), summing to 89 min.", "Our DFT code, r²SCAN+U relaxation, 13 runs (spin-polarised): from 21 s (20 atoms, 72 k-points, 4 steps) to 42 min (80 atoms, 48 k-points, 9 steps) on 16 vCPUs (Intel Xeon), summing to 97 min.", "Our DFT code, r²SCAN+U single point with band energies, 8 runs (spin-polarised): from 27 s (20 atoms, 150 k-points, bands at 20 k-points) to 48 min (80 atoms, 48 k-points, bands at 60 k-points) on 16 vCPUs (Intel Xeon), summing to 2.7 h.", "The learned potential PET-OMat, relaxations of the shaken end members, with the choice of their supercell (80 atoms): 43 s on 4 vCPUs (AMD EPYC).", "icet and the learned potential PET-OMat, search for a special quasirandom structure, and its relaxation to start DFT from (80 atoms): 44 s on 4 vCPUs (AMD EPYC).", "Our DFT code, r²SCAN+U relaxation, unconverged (80 atoms, 3×3×3 k-mesh, spin-polarised, 6 steps): 55 min on 16 vCPUs (Intel Xeon).", "Our DFT code, r²SCAN+U relaxation, with its SCF unconverged (80 atoms, 3×3×3 k-mesh, spin-polarised): 62 min on 16 vCPUs (Intel Xeon).", "Our DFT code, r²SCAN+U relaxation, unconverged (80 atoms, 3×3×3 k-mesh, spin-polarised, 6 steps): 4.4 h on 32 vCPUs (Intel Xeon).", "Our DFT code, HSE06 single point with band energies (80 atoms, 8 k-points, bands at 3 k-points, spin-polarised): 9.2 h on 32 vCPUs (Intel Xeon).", "Together these used 570 vCPU-hours and 6 s of an H100.", "Its runs, timed or not, include those on its pure end members."]}}